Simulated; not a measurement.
{"formula": "Cu2CdSiSe3S", "space_group": "Cm", "property": "refractive index and optical absorption", "method": {"name": "r²SCAN by independent particles, moved to HSE06's gap, without excitons, local fields, phonons or spin–orbit coupling", "program": "dft", "known_error": "In our tests on 54 crystals with direct gaps over 1.2 eV, it missed the refractive index measured below the gap by 3% on average, while Abbe numbers were about a quarter too high, and absorption near the edge was often only half the measured."}, "notes": ["The onsets share the error of HSE06's gap. In our tests on 80 compounds of Cu or Ag, HSE06 missed the measured gap by 0.35 eV on average, and was usually too narrow.", "The remaining notes are on the crystal's structure and ground state.", "r²SCAN puts Cu's and Ag's filled d levels too high, so such a compound's gap is typically 0.6 to 1.1 eV too narrow, and can close."], "caution": "Some of these results are doubtful; see the notes after them.", "values": {"refractive_index_at_long_wavelengths": 2.68, "electronic_permittivity": 7.18, "refractive_index_at_589_nm": 2.94, "refractive_index_at_589_nm_by_polarisation": {"at 8° from a": 2.89, "along b": 2.94, "nearly perpendicular to the ab plane": 3.0}, "birefringence_at_long_wavelengths": 0.068, "birefringence_at_589_nm": 0.113, "abbe_number": null, "onset_of_direct_absorption_at_1_per_μm_eV": 1.73, "onset_above_band_gap_eV": 0.05, "onset_of_direct_absorption_at_10_per_μm_eV": 2.89, "direct_absorption_at_589_nm_per_μm": 3.6, "efficiency_of_an_ideal_solar_cell_0.5_μm_thick_by_direct_absorption_percent": 27.0}, "structure": {"cell": {"a": 7.997, "b": 8.022, "c": 6.658, "beta": 126.3}, "sites": [["Cu", "4b", 0, 0.2357, 0], ["Cd", "2a", 0.4883, 0, 0.4791], ["Si", "2a", 0.9994, 0, 0.4805], ["Se", "2a", 0.6422, 0, 0.2172], ["Se", "4b", 0.1273, 0.2235, 0.7484], ["S", "2a", 0.0897, 0, 0.2321]], "relaxed_in": "r²SCAN", "starting_structure": "a calculated one from the Open Quantum Materials Database"}, "ground_state": {"method": "r²SCAN", "program": "dft", "energy_above_hull_meV_per_atom": 7, "magnetic_order": "none"}, "notes_on_the_results": {"notes": ["Every transition is moved up by 0.76 eV, which makes the least direct gap 1.68 eV, as in HSE06. That is also its band gap.", "The transition across r²SCAN's least direct gap, at Γ, is allowed: its Kane energy 2|p|²/m is 2.7 eV, as a mean over polarisations. That is summed over the 2 transitions within about 0.03 eV of the lowest. Another strong transition lies only 0.10 eV higher, and isn't counted.", "Some polarisation reaches 1 per μm at 1.70 eV, and at 1.79 eV all of them do, a spread of 0.09 eV.", "Up to 9 eV, the mean ε₂, smoothed, has peaks of 8.9 at 4.6 eV, 8.3 at 6.3 eV and 8.1 at 7.1 eV.", "Light of 589 nm lies above the direct gap, so the index there is the real part of a complex one, which we haven't tested and which can change fast with the wavelength. The mean index rises by 0.1024 from 656 to 486 nm, for an Abbe number of 19.0, which doesn't count, since the crystal absorbs at or near those wavelengths.", "Sunlight (AM1.5G) offers 23.2 mA/cm² above the band gap of 1.68 eV, of which a film 500 nm thick on a mirror, with no reflection at its front, absorbs 21.3. With only the radiative loss of a perfect absorber with that gap, a film's efficiency would be 27.0%."]}, "run_times": {"this_property": ["HSE06 single point with band energies (8 atoms, 100 k-points, bands at 2 k-points): 89 s on 16 vCPUs (Intel Xeon).", "r²SCAN single point with independent-particle optics, 2 runs (8 atoms, 200 k-points): 31 s (1 k-point for the optics, 13 empty bands) and 6.4 min (34 empty bands) on 4 vCPUs (AMD EPYC).", "Together these used 52 vCPU-minutes."]}}